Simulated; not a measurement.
{"formula": "KAu(IO3)4", "space_group": "C2", "property": "effective masses", "method": {"name": "r²SCAN without spin–orbit coupling or phonons, as the bare bands' conductivity masses, averaged over each edge's carriers at 300 K", "program": "The DFT code and BoltzTraP2 26.3.1"}, "notes": ["A carrier's mass is the harmonic mean over directions.", "The distance to the next band is the least at one k-point, among the states within 0.1 eV of the edge.", "Spin–orbit coupling on its heavy atoms can change the masses markedly.", "Coordinates of k are in the reciprocal axes of the conventional cell.", "The remaining notes are on the crystal's structure and ground state.", "In our tests on compounds of Rh, Ir, Pd, Pt or Au with oxygen or a halogen, the gap in r²SCAN was typically 30 to 50% narrower than HSE06's, which may itself be too wide."], "caution": "Some of these results are doubtful; see the notes after them.", "structure": {"cell": {"a": 13.477, "b": 5.485, "c": 8.373, "beta": 108.96}, "sites": [["K", "2a", 0, -0.008, 0], ["Au", "2b", 0, 0.8187, 0.5], ["I", "4c", 0.1533, 0.506, 0.3423], ["I", "4c", 0.1786, 0.5553, 0.8341], ["O", "4c", 0.0263, 0.4297, 0.1983], ["O", "4c", 0.1029, 0.8366, 0.7308], ["O", "4c", 0.1177, 0.82, 0.4043], ["O", "4c", 0.15, 0.3466, 0.5291], ["O", "4c", 0.1984, 0.1473, 0.1888], ["O", "4c", 0.1962, 0.6819, 0.0409]], "relaxed_in": "r²SCAN", "starting_structure": "a calculated one from the Materials Project"}, "values": {"electron_mass_mₑ": 6.5, "electron_masses_by_direction_mₑ": {"along a": 2.8, "along b": 18, "normal to the ab plane": 19}, "electron_density_of_states_mass_mₑ": 9.0, "effective_density_of_conduction_states_at_300_K_per_cm3": 6.7e+20, "conduction_bottom_at": "zone-boundary point k = (1, 0, −0.5)", "distance_to_the_next_conduction_band_eV": 1.03, "hole_mass_mₑ": 12, "hole_masses_by_direction_mₑ": {"normal to the bc plane": 10, "along c": 13, "along b": 15}, "hole_density_of_states_mass_mₑ": 12, "effective_density_of_valence_states_at_300_K_per_cm3": 1.1e+21, "valence_top_at": "near k = (0, 0.2, 0.5)", "distance_to_the_next_valence_band_eV": 0.05}, "ground_state": {"method": "r²SCAN", "program": "dft", "energy_above_hull_meV_per_atom": 0, "magnetic_order": "none"}, "notes_on_the_results": {"notes": ["HSE06 puts the valence top near k = (0.33, 0, 0.33), so the holes' masses may differ from these."], "on_the_method": {"known_error": "We have no test on bands as narrow as its electrons' and holes', whose masses depend strongly on the functional, and whose real carriers often hop as small polarons."}}, "run_times": {"this_property": ["r²SCAN single point with band energies, 4 runs (18 atoms, 36 k-points): from 17 s (bands at 58 k-points) to 41 s (bands at 290 k-points) on 16 vCPUs (AMD EPYC), summing to 2.1 min.", "BoltzTraP2, band interpolation and Boltzmann transport (18 atoms, 6 bands, 308 irreducible k-points): 4 s on 4 vCPUs (AMD EPYC).", "Together these used 34 vCPU-minutes."]}}